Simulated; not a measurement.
{"formula": "Ag2S", "space_group": "Cmcm", "property": "lattice thermal conductivity", "of": {"temperature_K": 300}, "method": {"name": "the phonons' Boltzmann equation with three-phonon, four-phonon and isotope scattering, and wave-like tunnelling between branches, on forces from r²SCAN", "program": "The DFT code, phono3py 4.13 and FourPhonon 1.3, with our own scripts for the force constants", "known_error": "In our tests near 300 K, some in PBEsol, crystals that were too anharmonic for this method or had imaginary modes came out at 0.3 to 4 times the measured value."}, "notes": ["An element's sites are numbered in the order in which the structure lists them.", "Wavevectors q are in the reciprocal axes of the conventional cell.", "The remaining notes are on the crystal's structure and ground state.", "r²SCAN puts Cu's and Ag's filled d levels too high, so such a compound's gap is typically 0.6 to 1.1 eV too narrow, and can close."], "caution": "Some of these results are doubtful; see the notes after them.", "structure": {"cell": {"a": 4.761, "b": 6.962, "c": 7.379}, "sites": [["Ag", "4a", 0, 0, 0], ["Ag", "4c", 0, 0.3869, 0.25], ["S", "4c", 0, 0.775, 0.25]], "relaxed_in": "r²SCAN", "starting_structure": "a calculated one from the Materials Project"}, "values": {"conductivity_W_per_m_K": null}, "ground_state": {"method": "r²SCAN", "program": "dft", "energy_above_hull_meV_per_atom": 0, "magnetic_order": "none"}, "notes_on_the_results": {"notes": ["The conductivity isn't settled, since at 300 K the calculated widths of its phonons are on average 49.7% of their frequencies, counting none as over 100%, and we trust this perturbation theory only up to 8%. Without four-phonon scattering, whose calculated rates are unsure once they are so high, the mean width would be 17.2%. The fitted force constants give no imaginary phonon.", "The solution itself came to 0.38 W/(m K), as a mean over directions. That and the figures below may be far off, and count as no values. In our tests, crystals that were too anharmonic mostly came out at 0.4 to 0.9 times their measured conductivities, but CuI at 4 times. The force constants were fitted to the forces in 156 randomly displaced supercells, with Born charges found by perturbation theory with r²SCAN.", "By direction, the solution came to 0.51 W/(m K) along a, 0.29 along b and 0.34 along c.", "The heat capacity is 1.94 MJ/(m³ K). In displacements as large as classical thermal motion's, the cubic forces are 29% of the harmonic ones. The strongest bonds set that figure, which says little of a loosely held atom. Over all the modes, most of which carry little heat, the phonons' widths are on average 49.7% of their frequencies, and would be 17.2% without four-phonon scattering. Four-phonon collisions make 52% of the scattering of those that carry the heat.", "Half of the heat is carried by phonons below 94 cm⁻¹, and nine tenths below 250, in a spectrum that reaches 310 and whose widest gap runs from 131 to 220. Half is carried by free paths of over 0.49 nm, in modes that hold 7.1% of the heat capacity. Half is carried by phonons that are faster than 1.7 km/s, and half by those that live longer than 0.26 ps. These medians follow whichever modes still carry the heat, so more scattering can raise them.", "By frequency, in steps of 50 cm⁻¹ from zero, the shares of the heat are 20, 33, 27, 0, 10 and 10%. By branch, counted from the lowest at each wavevector, the first 6 carry 6, 6, 4, 1, 1 and 1%, and the other 12 together 82%.", "These are the 8 modes with the largest shares of the heat on this mesh of 2,106 wavevectors, each with its number of equivalent wavevectors, its frequency, speed and lifetime, and their joint share: branch 3 at q = (1/13, 1/9, 0), ×4, 26 cm⁻¹, 3.4 km/s, 0.96 ps, 0.7%; branch 2 at q = (0, 1/9, 0), ×2, 6 cm⁻¹, 1.1 km/s, 17 ps, 0.7%; branch 3 at q = (1/13, 0, 0), ×2, 22 cm⁻¹, 3.8 km/s, 0.98 ps, 0.5%; branch 2 at q = (0, 1/9, 1/9), ×4, 8 cm⁻¹, 1.1 km/s, 6.6 ps, 0.5%; branch 2 at q = (1/13, 0, 0), ×2, 7 cm⁻¹, 1.2 km/s, 8.8 ps, 0.5%; branch 1 at q = (0, 1/9, 1/9), ×4, 8 cm⁻¹, 1.2 km/s, 4.9 ps, 0.4%; branch 3 at q = (1/13, 1/9, 1/9), ×8, 27 cm⁻¹, 3.1 km/s, 0.34 ps, 0.4%; branch 3 at q = (0, 1/9, 0), ×2, 14 cm⁻¹, 2.6 km/s, 1.5 ps, 0.4%. The modes nearest Γ also stand for the longer waves that the mesh misses, so their shares, and those of the lowest frequencies, depend on the mesh. The four-phonon rates are sampled at random, so the lifetime and share of a mode that is scattered mostly that way can be far off.", "It would be 61% higher without four-phonon scattering, the same with one isotope of each element, and the same by relaxation times, which treat every collision as resisting the flow. Tunnelling between modes gives 57% of it, or 0.22 W/(m K), which is left out of the shares of the heat above. In grains of 100 nm, whose walls scatter every phonon, it is 0.38 W/(m K), or 100% as much. That includes 0.22 W/(m K) of tunnelling, which was calculated again with the walls' scattering added to the modes' widths. Of the heat in those grains, tunnelling aside, half is carried below 94 cm⁻¹ and nine tenths below 251, and the lowest three branches carry 15%. With tunnelling, the conductivity within such a grain is 0.50 W/(m K) along a, 0.29 along b and 0.34 along c. Tunnelling isn't calculated again for the mean values without four-phonon scattering and with one isotope of each element, but is held at 0.22 W/(m K).", "By the fitted force constants, the lowest optical mode at Γ is 33 cm⁻¹, with 100% of its kinetic energy on Ag (72% on Ag1 and 28% on Ag2); and the lowest mode of the waves that double the cell, at q = (0, 0, 1/2), is 21 cm⁻¹, moving the atoms mostly along b, with 86% of its kinetic energy on Ag (49% on Ag2 and 36% on Ag1) and 14% on S. Under 40 cm⁻¹ the fit can be off by tens of cm⁻¹, and can hide a weak instability. A mode can be low because its atoms are heavy, so these shares needn't show which atom is held most loosely.", "At 300 K its phonons are strongly damped. Heat then also shifts their frequencies, which is left out, and can change the value by a third or more.", "A separate calculation of its harmonic spectrum, by frozen waves, found no imaginary mode at its own wavevectors.", "The remaining notes are on the crystal's structure and ground state.", "The crystal's relaxation began in space group P2_1/c with 12 atoms in the primitive cell, and ended within 0.03 Å of the higher symmetry of space group Cmcm.", "Only estimates put some other structures of this formula higher, so one may still be lower. They rest partly on a stored DFT result in the DFT code's r²SCAN+rVV10, shifted by a fit to the scale of the DFT code's r²SCAN, and partly on a structure that a learned potential relaxed, and DFT didn't."]}, "run_times": {"this_property": ["Drawing of randomly displaced supercells: 1 s on 4 vCPUs (AMD EPYC).", "r²SCAN single point, 152 runs: from 7 s (18 atoms, 12 k-points) to 40 s (30 atoms, 12 k-points) on 4 vCPUs, summing to 47 min.", "r²SCAN single point, 8 runs (30 atoms): from 7 s (16 k-points) to 22 s (3×3×3 k-mesh) on 16 vCPUs, summing to 1.7 min.", "r²SCAN DFPT permittivity and Born charges with their ground state (6 atoms, 144 k-points, 600-point k-mesh for the density and further k-points of its own for the field's response): 35 s on 16 vCPUs (AMD EPYC).", "phono3py and FourPhonon, phonon Boltzmann transport with three-phonon scattering and randomly sampled four-phonon processes, after a fit of force constants to given forces (6 atoms, 2,106 three-phonon q-points): 4.0 min on 16 vCPUs (Intel Xeon).", "Together these used 4.8 vCPU-hours."]}}